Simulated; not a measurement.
{"series": "the step X–H → bare X + H in a nearby bond, in a cell of charge +1 (X is the site's own atom), at the dangling bonds in a stack of Si₃N₄ on Si(001)", "what_changes": "the site", "about": "These values are gathered from the members' own records, and the series may have further members that aren't given here. A pair of members is compared in the methods that have both. The methods disagree on it if two put it in opposite orders, each by more than any stated margin, and it's otherwise too close to tell if one is within that margin. Signs are counted likewise. A percentage is null where the mean size is within the margin. Agreement between methods doesn't show that they're right.", "quantities": [{"quantity": "the barrier from the start, in eV", "methods_and_checks": ["Plane-wave PAW DFT, with waves that fade out about a cutoff of 510 eV and end at 561, the one k-point (¼, ¼, ¼) and 0.01 eV of Gaussian smearing. A learned potential proposed each route, and r²SCAN and HSE06 each relaxed its ends and its elastic band, unless a member's note says otherwise. The other hybrids are single points on HSE06's path, and the other functionals on r²SCAN's. Each member has its own lowest route, so the partner atoms can differ, as well as what the series changes. A route has a start and an end. Each is this route's own local minimum, with the reactants or the products side by side, and their lowest form can lie well under it. Against 10 measured activation energies of H₂'s reaction with dangling bonds and of the H's loss, with zero-point terms, HSE06 was 0.35 eV off on average (16% of their size). That missed our marks, but beat predicting no change between like cases. The others' mean misses were: HISS 0.36 eV (17%), r²SCAN 0.39 eV (18%). At the Si and Ge of a channel, its barriers counted from H₂ in the gas were on average 0.33 eV too low (21%), and its energies to free an H atom 0.48 eV too high (18%). Some of the measured barriers count from H₂ dissolved in the oxide, which could move that first error by 0.1 eV (6%) either way. Those are all in Si, SiGe, SiC or SiO₂, and no other material's, passivant's or step's energy was checked. For Si₃N₄ on Si(001), the HSE06 barrier for holes from Si into amorphous Si₃N₄, as a mean over its interfaces, is 0.43 eV (23%) under the median of 5 laboratories' measurements. For Si₃N₄ on Si(001), the HSE06 barrier for electrons from the valence edge of Si into amorphous Si₃N₄, as a mean over its interfaces, is 0.20 eV (6%) under one laboratory's measurement. At the nitride's K centre (a dangling bond on Si with three N behind it), HSE06 had the neutral's spin on that Si, as measured, at 6 of 6 sites, and the measured negative U at 2 of 6 sites (with no value at 1). The mean of its two levels was 1.22 eV too low (27% of the gap). This is no independent check. "], "members": [{"member": "a dangling bond on N, backed by two Si, at H128, 0.1 Å into the amorphous Si₃N₄ from interface 1, Si(001) under Si₃N₄", "note": "The hybrids' values are single points on r²SCAN's path. In HSE06, HISS and r²SCAN throughout the step a carrier stays in the stack's own bands, or on atoms further from the site, so the reacting atoms have another charge than the cell's, and the energies have no correction.", "HSE06": 2.53, "HISS": 2.76, "r²SCAN": 2.36}, {"member": "a dangling bond on N, backed by two Si, at H132, 0.1 Å into the Si from interface 2, Si(001) under Si₃N₄", "note": "In r²SCAN another route's end, with the products placed otherwise, lies 0.17 eV under this one's, so the barrier from there is that much higher. In r²SCAN throughout the step a carrier stays in the stack's own bands, or on atoms further from the site, so the reacting atoms have another charge than the cell's, and the energies have no correction.", "r²SCAN": 2.46}, {"member": "a dangling bond on N, backed by two Si, at H134, 1.6 Å into the amorphous Si₃N₄ from interface 1, Si(001) under Si₃N₄", "note": "In r²SCAN H254 ends on Si115 alone, and not midway in a bond. The hybrids' values are single points on r²SCAN's path. In r²SCAN another route's end, with the products placed otherwise, lies 0.93 eV under this one's, so the barrier from there is that much higher. In HSE06, HISS and r²SCAN throughout the step a carrier stays in the stack's own bands, or on atoms further from the site, so the reacting atoms have another charge than the cell's, and the energies have no correction.", "HSE06": 2.44, "HISS": 2.65, "r²SCAN": 2.3}, {"member": "a dangling bond on N, backed by two Si, at H146, 1.6 Å into the amorphous Si₃N₄ from interface 2, Si(001) under Si₃N₄", "note": "In r²SCAN N145 doesn't end bare, but bonded to Si157 too. The hybrids' values are single points on r²SCAN's path. In HSE06, HISS and r²SCAN throughout the step a carrier stays in the stack's own bands, or on atoms further from the site, so the reacting atoms have another charge than the cell's, and the energies have no correction.", "HSE06": 3.26, "HISS": 3.58, "r²SCAN": 3.04}], "agreement": {"margin": 0.05, "all methods": {"on_each_member's_sign": {"agree": 3, "disagree": 0}, "on_each_pair's_order": {"agree": 3, "disagree": 0}}, "HSE06 against r²SCAN": {"on_each_member's_sign": {"agree": 3, "disagree": 0}, "on_each_pair's_order": {"agree": 3, "disagree": 0}, "mean_difference": 0.177, "mean_absolute_difference_as_percent_of_the_mean_size": 6.9, "mean_absolute_difference_in_changes_between_members_as_percent_of_their_mean_size": 10.8}, "HISS against r²SCAN": {"on_each_member's_sign": {"agree": 3, "disagree": 0}, "on_each_pair's_order": {"agree": 3, "disagree": 0}, "mean_difference": 0.43, "mean_absolute_difference_as_percent_of_the_mean_size": 16.8, "mean_absolute_difference_in_changes_between_members_as_percent_of_their_mean_size": 25.7}}}, {"quantity": "the reverse barrier, in eV", "methods_and_checks": ["Plane-wave PAW DFT, with waves that fade out about a cutoff of 510 eV and end at 561, the one k-point (¼, ¼, ¼) and 0.01 eV of Gaussian smearing. A learned potential proposed each route, and r²SCAN and HSE06 each relaxed its ends and its elastic band, unless a member's note says otherwise. The other hybrids are single points on HSE06's path, and the other functionals on r²SCAN's. Each member has its own lowest route, so the partner atoms can differ, as well as what the series changes. A route has a start and an end. Each is this route's own local minimum, with the reactants or the products side by side, and their lowest form can lie well under it. Against 10 measured activation energies of H₂'s reaction with dangling bonds and of the H's loss, with zero-point terms, HSE06 was 0.35 eV off on average (16% of their size). That missed our marks, but beat predicting no change between like cases. The others' mean misses were: HISS 0.36 eV (17%), r²SCAN 0.39 eV (18%). At the Si and Ge of a channel, its barriers counted from H₂ in the gas were on average 0.33 eV too low (21%), and its energies to free an H atom 0.48 eV too high (18%). Some of the measured barriers count from H₂ dissolved in the oxide, which could move that first error by 0.1 eV (6%) either way. Those are all in Si, SiGe, SiC or SiO₂, and no other material's, passivant's or step's energy was checked. For Si₃N₄ on Si(001), the HSE06 barrier for holes from Si into amorphous Si₃N₄, as a mean over its interfaces, is 0.43 eV (23%) under the median of 5 laboratories' measurements. For Si₃N₄ on Si(001), the HSE06 barrier for electrons from the valence edge of Si into amorphous Si₃N₄, as a mean over its interfaces, is 0.20 eV (6%) under one laboratory's measurement. At the nitride's K centre (a dangling bond on Si with three N behind it), HSE06 had the neutral's spin on that Si, as measured, at 6 of 6 sites, and the measured negative U at 2 of 6 sites (with no value at 1). The mean of its two levels was 1.22 eV too low (27% of the gap). This is no independent check. "], "members": [{"member": "a dangling bond on N, backed by two Si, at H128, 0.1 Å into the amorphous Si₃N₄ from interface 1, Si(001) under Si₃N₄", "note": "The hybrids' values are single points on r²SCAN's path. In HSE06, HISS and r²SCAN throughout the step a carrier stays in the stack's own bands, or on atoms further from the site, so the reacting atoms have another charge than the cell's, and the energies have no correction.", "HSE06": 0.75, "HISS": 0.95, "r²SCAN": 0.72}, {"member": "a dangling bond on N, backed by two Si, at H132, 0.1 Å into the Si from interface 2, Si(001) under Si₃N₄", "note": "In r²SCAN another route's end, with the products placed otherwise, lies 0.17 eV under this one's, so the barrier from there is that much higher. In r²SCAN throughout the step a carrier stays in the stack's own bands, or on atoms further from the site, so the reacting atoms have another charge than the cell's, and the energies have no correction.", "HSE06": 0.37, "HISS": 0.43, "r²SCAN": 0.36}, {"member": "a dangling bond on N, backed by two Si, at H134, 1.6 Å into the amorphous Si₃N₄ from interface 1, Si(001) under Si₃N₄", "note": "In r²SCAN H254 ends on Si115 alone, and not midway in a bond. The hybrids' values are single points on r²SCAN's path. In r²SCAN another route's end, with the products placed otherwise, lies 0.93 eV under this one's, so the barrier from there is that much higher. In HSE06, HISS and r²SCAN throughout the step a carrier stays in the stack's own bands, or on atoms further from the site, so the reacting atoms have another charge than the cell's, and the energies have no correction.", "HSE06": 0.57, "HISS": 0.69, "r²SCAN": 0.61}, {"member": "a dangling bond on N, backed by two Si, at H146, 1.6 Å into the amorphous Si₃N₄ from interface 2, Si(001) under Si₃N₄", "note": "In r²SCAN N145 doesn't end bare, but bonded to Si157 too. The hybrids' values are single points on r²SCAN's path. In HSE06, HISS and r²SCAN throughout the step a carrier stays in the stack's own bands, or on atoms further from the site, so the reacting atoms have another charge than the cell's, and the energies have no correction.", "HSE06": 1.16, "HISS": 1.39, "r²SCAN": 1.02}], "agreement": {"margin": 0.05, "all methods": {"on_each_member's_sign": {"agree": 4, "disagree": 0}, "on_each_pair's_order": {"agree": 6, "disagree": 0}}, "HISS against HSE06": {"on_each_member's_sign": {"agree": 4, "disagree": 0}, "on_each_pair's_order": {"agree": 6, "disagree": 0}, "mean_difference": 0.152, "mean_absolute_difference_as_percent_of_the_mean_size": 21.4, "mean_absolute_difference_in_changes_between_members_as_percent_of_their_mean_size": 23.1}, "r²SCAN against HSE06": {"on_each_member's_sign": {"agree": 4, "disagree": 0}, "on_each_pair's_order": {"agree": 6, "disagree": 0}, "mean_difference": -0.035, "mean_absolute_difference_as_percent_of_the_mean_size": 7.7, "mean_absolute_difference_in_changes_between_members_as_percent_of_their_mean_size": 22.0}}}, {"quantity": "the reaction energy, in eV", "methods_and_checks": ["Plane-wave PAW DFT, with waves that fade out about a cutoff of 510 eV and end at 561, the one k-point (¼, ¼, ¼) and 0.01 eV of Gaussian smearing. A learned potential proposed each route, and r²SCAN and HSE06 each relaxed its ends and its elastic band, unless a member's note says otherwise. The other hybrids are single points on HSE06's path, and the other functionals on r²SCAN's. Each member has its own lowest route, so the partner atoms can differ, as well as what the series changes. A route has a start and an end. Each is this route's own local minimum, with the reactants or the products side by side, and their lowest form can lie well under it. Against 10 measured activation energies of H₂'s reaction with dangling bonds and of the H's loss, with zero-point terms, HSE06 was 0.35 eV off on average (16% of their size). That missed our marks, but beat predicting no change between like cases. The others' mean misses were: HISS 0.36 eV (17%), r²SCAN 0.39 eV (18%). At the Si and Ge of a channel, its barriers counted from H₂ in the gas were on average 0.33 eV too low (21%), and its energies to free an H atom 0.48 eV too high (18%). Some of the measured barriers count from H₂ dissolved in the oxide, which could move that first error by 0.1 eV (6%) either way. Those are all in Si, SiGe, SiC or SiO₂, and no other material's, passivant's or step's energy was checked. For Si₃N₄ on Si(001), the HSE06 barrier for holes from Si into amorphous Si₃N₄, as a mean over its interfaces, is 0.43 eV (23%) under the median of 5 laboratories' measurements. For Si₃N₄ on Si(001), the HSE06 barrier for electrons from the valence edge of Si into amorphous Si₃N₄, as a mean over its interfaces, is 0.20 eV (6%) under one laboratory's measurement. At the nitride's K centre (a dangling bond on Si with three N behind it), HSE06 had the neutral's spin on that Si, as measured, at 6 of 6 sites, and the measured negative U at 2 of 6 sites (with no value at 1). The mean of its two levels was 1.22 eV too low (27% of the gap). This is no independent check. "], "members": [{"member": "a dangling bond on N, backed by two Si, at H128, 0.1 Å into the amorphous Si₃N₄ from interface 1, Si(001) under Si₃N₄", "note": "The hybrids' values are single points on r²SCAN's path. In HSE06, HISS and r²SCAN throughout the step a carrier stays in the stack's own bands, or on atoms further from the site, so the reacting atoms have another charge than the cell's, and the energies have no correction.", "HSE06": 1.78, "HISS": 1.81, "r²SCAN": 1.64}, {"member": "a dangling bond on N, backed by two Si, at H132, 0.1 Å into the Si from interface 2, Si(001) under Si₃N₄", "note": "In r²SCAN another route's end, with the products placed otherwise, lies 0.17 eV under this one's, so the barrier from there is that much higher. In r²SCAN throughout the step a carrier stays in the stack's own bands, or on atoms further from the site, so the reacting atoms have another charge than the cell's, and the energies have no correction.", "r²SCAN": 2.1}, {"member": "a dangling bond on N, backed by two Si, at H134, 1.6 Å into the amorphous Si₃N₄ from interface 1, Si(001) under Si₃N₄", "note": "In r²SCAN H254 ends on Si115 alone, and not midway in a bond. The hybrids' values are single points on r²SCAN's path. In r²SCAN another route's end, with the products placed otherwise, lies 0.93 eV under this one's, so the barrier from there is that much higher. In HSE06, HISS and r²SCAN throughout the step a carrier stays in the stack's own bands, or on atoms further from the site, so the reacting atoms have another charge than the cell's, and the energies have no correction.", "HSE06": 1.87, "HISS": 1.95, "r²SCAN": 1.69}, {"member": "a dangling bond on N, backed by two Si, at H146, 1.6 Å into the amorphous Si₃N₄ from interface 2, Si(001) under Si₃N₄", "note": "In r²SCAN N145 doesn't end bare, but bonded to Si157 too. The hybrids' values are single points on r²SCAN's path. In HSE06, HISS and r²SCAN throughout the step a carrier stays in the stack's own bands, or on atoms further from the site, so the reacting atoms have another charge than the cell's, and the energies have no correction.", "HSE06": 2.1, "HISS": 2.19, "r²SCAN": 2.02}], "agreement": {"margin": 0.05, "all methods": {"on_each_member's_sign": {"agree": 3, "disagree": 0}, "on_each_pair's_order": {"agree": 2, "disagree": 0, "too_close_to_tell": 1}}, "HSE06 against r²SCAN": {"on_each_member's_sign": {"agree": 3, "disagree": 0}, "on_each_pair's_order": {"agree": 2, "disagree": 0, "too_close_to_tell": 1}, "mean_difference": 0.133, "mean_absolute_difference_as_percent_of_the_mean_size": 7.5, "mean_absolute_difference_in_changes_between_members_as_percent_of_their_mean_size": 26.3}, "HISS against r²SCAN": {"on_each_member's_sign": {"agree": 3, "disagree": 0}, "on_each_pair's_order": {"agree": 2, "disagree": 0, "too_close_to_tell": 1}, "mean_difference": 0.2, "mean_absolute_difference_as_percent_of_the_mean_size": 11.2, "mean_absolute_difference_in_changes_between_members_as_percent_of_their_mean_size": 23.7}}}]}